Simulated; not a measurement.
{"formula": "Hg2CdTe3", "space_group": "Cc", "property": "Seebeck coefficient against doping and temperature", "of": {"carriers": "holes"}, "method": {"name": "Boltzmann equation at a constant relaxation time, on HSE06's bands with spin–orbit coupling, as our own script fitted them to its levels and r²SCAN's", "program": "The DFT code and BoltzTraP2 26.3.1", "known_error": "In our tests on five undoped semimetals at 300 K, it had the wrong sign in two, and missed the measured coefficients by 8 to 79 μV/K, while it gave another, Fe₂VAl, a false gap of about 1 eV. In later tests with the DFT code on ScAs and WSi₂, whose bands overlap by over 1 eV, it had the right signs, and missed their small coefficients by up to 7 μV/K. In our tests on 16 doped crystals with gaps under 1 eV in r²SCAN, it missed 66 measured coefficients by 20 μV/K in the median, and nine in ten by under 70."}, "notes": ["BoltzTraP2 interpolated the bands from 262 k-points that symmetry leaves distinct, and misses further points near the edges by about 1 meV.", "The undoped values hang on the gap, and the coefficient above all on the assumption that electrons and holes have the same relaxation time. At 300 K they hold only for a perfect crystal, since a real one's defects can outnumber so few carriers.", "Each mass is that of one parabolic band with as many holes and the same conductivity or Seebeck coefficient. Those are of the holes alone, and count the undoped crystal's own among them.", "The values without an axis are for grains of all orientations side by side. In so low a symmetry the axes are the conductivity's principal ones, which are found anew at each doping and temperature.", "While one sign of carrier conducts, the coefficient depends on how the relaxation time changes with energy, and not on its length. The second set of values has scattering in proportion to the density of states, which in doped crystals missed measurements by more, nearly always falling short, and sometimes had the wrong sign.", "The highest power factor is sought among the dopings of 10¹⁷ to 10²¹ per cm³ that give the coefficient the carriers' own sign, and leave the Fermi level within 0.5 eV of the gap.", "Doping only moves the Fermi level in the static crystal's bands, which is crude at 10²¹ per cm³. Phonon drag and polarons are left out, and whether the crystal can be so doped or so heated isn't calculated."], "caution": "Some of these results are doubtful; see the notes after them.", "values": {"net_doping_per_cm3": [1e+18, 1e+19, 1e+20, 1e+21], "seebeck_coefficient_microvolt_per_K": {"300 K": [418, 240, 86, 27], "600 K": [-23, 301, 152, 52], "900 K": [-80, 185, 200, 73]}, "seebeck_coefficient_with_scattering_by_density_of_states_microvolt_per_K": {"300 K": [-214, 174, 51, 12], "600 K": [-163, -218, 80, 19], "900 K": [-94, -164, -19, 26]}, "seebeck_coefficient_by_axis_microvolt_per_K": {"best conducting": {"300 K": [413, 237, 86, 26], "600 K": [-22, 301, 152, 56], "900 K": [-81, 187, 198, 80]}, "second": {"300 K": [417, 240, 85, 29], "600 K": [-18, 299, 152, 50], "900 K": [-80, 185, 200, 70]}, "third": {"300 K": [422, 245, 87, 27], "600 K": [-27, 303, 154, 49], "900 K": [-78, 183, 202, 68]}}, "conductivity_over_relaxation_time_1e18_per_ohm_m_s": {"300 K": [0.064, 0.62, 5.8, 45], "600 K": [0.24, 0.61, 5.5, 44], "900 K": [0.87, 0.82, 5.3, 43]}, "conductivity_over_relaxation_time_by_axis_1e18_per_ohm_m_s": {"best conducting": {"300 K": [0.066, 0.64, 5.9, 45], "600 K": [0.24, 0.62, 5.6, 45], "900 K": [0.87, 0.83, 5.3, 44]}, "second": {"300 K": [0.065, 0.64, 5.8, 45], "600 K": [0.24, 0.61, 5.5, 44], "900 K": [0.87, 0.82, 5.3, 43]}, "third": {"300 K": [0.06, 0.59, 5.7, 45], "600 K": [0.24, 0.59, 5.4, 44], "900 K": [0.86, 0.81, 5.2, 42]}}, "undoped_seebeck_coefficient_microvolt_per_K": {"300 K": -246, "600 K": -136, "900 K": -103}, "undoped_seebeck_coefficient_with_scattering_by_density_of_states_microvolt_per_K": {"300 K": -245, "600 K": -115, "900 K": -82}, "undoped_seebeck_coefficient_by_axis_microvolt_per_K": {"best conducting": {"300 K": -247, "600 K": -137, "900 K": -104}, "second": {"300 K": -248, "600 K": -136, "900 K": -104}, "third": {"300 K": -243, "600 K": -134, "900 K": -102}}, "undoped_conductivity_over_relaxation_time_1e18_per_ohm_m_s": {"300 K": 0.03, "600 K": 0.35, "900 K": 0.97}, "undoped_conductivity_over_relaxation_time_by_axis_1e18_per_ohm_m_s": {"best conducting": {"300 K": 0.03, "600 K": 0.36, "900 K": 0.98}, "second": {"300 K": 0.03, "600 K": 0.35, "900 K": 0.97}, "third": {"300 K": 0.03, "600 K": 0.35, "900 K": 0.97}}, "undoped_carriers_of_each_sign_per_cm3": {"300 K": 3e+16, "600 K": 5.4e+17, "900 K": 2e+18}, "fermi_level_below_the_valence_band_top_eV": {"300 K": [-0.06, 0.0, 0.12, 0.46], "600 K": [-0.17, -0.06, 0.1, 0.45], "900 K": [-0.25, -0.14, 0.06, 0.43]}, "conductivity_mass_in_electron_masses": {"300 K": [0.45, 0.45, 0.49, 0.63], "600 K": [0.48, 0.48, 0.51, 0.64], "900 K": [0.51, 0.52, 0.54, 0.65]}, "seebeck_mass_in_electron_masses": {"300 K": [0.63, 0.63, 0.65, 0.92], "600 K": [0.65, 0.65, 0.67, 0.87], "900 K": [0.69, 0.69, 0.71, 0.83]}, "highest_power_factor_over_relaxation_time_1e10_W_per_m_K2_s": {"300 K": 4.6, "600 K": 13, "900 K": 25}, "doping_at_that_power_factor_per_cm3": {"300 K": 4e+19, "600 K": 2e+20, "900 K": 4e+20}, "seebeck_coefficient_at_that_power_factor_microvolt_per_K": {"300 K": 133, "600 K": 122, "900 K": 112}, "gap_of_these_bands_eV": 0.18}, "structure": {"cell": {"a": 7.987, "b": 13.836, "c": 7.992, "beta": 109.48}, "sites": [["Hg", "4a", 0, 0.0832, 0], ["Hg", "4a", 0.0005, 0.25, 0.5005], ["Cd", "4a", -0.0003, 0.4166, 0.9997], ["Te", "4a", 0.3745, 0.4165, 0.1249], ["Te", "4a", 0.3755, 0.0829, 0.1256], ["Te", "4a", 0.3757, 0.2498, 0.6253]], "relaxed_in": "r²SCAN+rVV10", "starting_structure": "a calculated one from the Alexandria database"}, "ground_state": {"method": "r²SCAN+rVV10", "program": "dft", "energy_above_hull_meV_per_atom": 4, "magnetic_order": "none"}, "notes_on_the_results": {"notes": ["The bands are r²SCAN's, corrected by a fit to HSE06's own levels at 36 k-points. Near the edges the fit misses a point that is left out of it by about 6 meV, on average.", "The bands have a gap of 0.18 eV, against next to no gap or overlap in r²SCAN with spin–orbit coupling. HSE06 was made self-consistent on a thin k-mesh, which can widen a narrow gap by about 0.05 eV.", "Within 0.3 eV of their top, the valence bands have maxima at Γ (one valley, shared by 2 bands).", "The undoped crystal's own electrons and holes change the coefficient by 10 μV/K or more up to 10¹⁸ per cm³ at 300 K, up to 10¹⁹ at 600 K and up to 10¹⁹ at 900 K, and the second set's often at heavier doping and lower temperature too. Those values, of which some even have their sign reversed, hang on the gap, and on giving electrons and holes the same relaxation time.", "The remaining notes are on the crystal's structure and ground state.", "In r²SCAN+rVV10, a gap as narrow as this crystal's is often half the real one, or less."]}, "run_times": {"this_property": ["r²SCAN single point (12 atoms, 3×3×3 k-mesh): 18 s on 4 vCPUs (AMD EPYC).", "r²SCAN single point (12 atoms, 240 k-points): 31 s on 16 vCPUs (AMD EPYC).", "r²SCAN single point with band energies, 3 runs (12 atoms, 5×5×5 k-mesh): from 20 s (bands at 5 k-points) to 43 s (bands at 193 k-points) on 16 vCPUs (AMD EPYC), summing to 84 s.", "r²SCAN+SOC single point with band energies, 7 runs (12 atoms, 135 k-points): from 76 s (bands at 18 k-points) to 2.5 min (bands at 69 k-points) on 16 vCPUs, summing to 14 min.", "Gaussian-process model of a hybrid's correction to the bands, 3 runs: 2 to 3 s each on 4 vCPUs, summing to 7 s.", "HSE06+SOC single point with band energies, 5 runs (12 atoms, 12 k-points, bands at 6 k-points, light settings): 2.3 to 4.5 min each on 32 vCPUs, summing to 18 min.", "BoltzTraP2, band interpolation and Boltzmann transport (12 atoms, 10 bands, 262 irreducible k-points): 19 s on 4 vCPUs (AMD EPYC).", "BoltzTraP2, band interpolation and search for valleys (12 atoms, 10 bands, 262 irreducible k-points): 13 s on 4 vCPUs (AMD EPYC).", "Together these used 14 vCPU-hours."]}}